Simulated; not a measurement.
{"material": "amorphous Si₆₁B₂₆Ba₇Ti₆ oxide", "family": "silicate glasses and oxynitrides", "design": {"base": "Si", "second": "B", "second_percent": 26, "third": "Ba", "third_percent": 7, "fourth": "Ti", "fourth_percent": 6, "nitrogen": 0}, "nominal_atomic_percent": {"B": 9.29, "Ba": 2.5, "O": 64.29, "Si": 21.79, "Ti": 2.14}, "method": "One cell of this glass, which learned potentials quenched from the melt and DFT then relaxed. One cell's values scatter about the glass's. Springs kept the hot anions from pairing. So fast a quench leaves more disorder than a real glass has, and the composition may really crystallise or unmix. VASP then calculated the cells in r²SCAN+rVV10 at one k-point, without spin. A cell counts as relaxed if no force is over 0.15 eV/Å. A learned potential proposes how the ions follow a strain or a field, and directions in which it slides are pinned. That can leave one cell's modulus a fifth too high. The moduli are Voigt's averages, an upper bound. Neighbours are counted within 1.32 times the cation's usual distance to its three nearest anions, and their means are over the cations. The mean bond length averages each kind of bond's median. The formation energy is from the elements' crystals and molecules, whose runs had their own cutoff and k-meshes, with no correction. The electrons' responses are plain r²SCAN's. The spectrum is of independent electrons on a finer mesh, with the empty bands raised by HSE06's shift. Tauc's line is fitted where α is 30,000 to 100,000 per cm, and no gap is given where it ends well below the cells' lowest transitions. The index is at 633 nm, from ε∞ in a finite field, with that spectrum's dispersion.", "check_against_measurements": {"summary": "Against measurements on dense films and bulk glasses of oxides and oxynitrides, this method's mean error, and its root-mean-square error in a change, were: density 1% low and 5% (45 cases); Young's modulus 18% low and 21% (29 cases); index 1% high and 3% (34 cases); dielectric constant κ 3% low and 37% (76 cases); Tauc gap 13% low and 23% (31 cases, and 1 with no value). Over amorphous materials of all sorts, they were 1% high and 2% for 50 bond lengths, and 1% high and 13% for 53 coordination numbers. No formation energy or thermal conductivity was compared.", "properties": {"density": {"bar": "met", "least_change_taken_as_resolved": "12%"}, "Young's modulus": {"bar": "missed, with an error in a change of 21% (23% among films), against a bar of 11% and 64% for predicting no change", "least_change_taken_as_resolved": "26%"}, "refractive index": {"bar": "missed, with an error in a change of 4.1% among films, against a bar of 3.5% and 19% for predicting no change", "least_change_taken_as_resolved": "7%"}, "dielectric constant κ": {"bar": "missed, with an error in a change of 37% (45% among films), against a bar of 15% and 90% for predicting no change", "least_change_taken_as_resolved": "57%"}, "Tauc gap": {"bar": "missed, with an error in a change of 23%, against a bar of 9% and 39% for predicting no change", "least_change_taken_as_resolved": "26%"}, "mean bond length": {"bar": "missed, with an error in a change of 2.7% among films, against a bar of 2% and 22% for predicting no change", "least_change_taken_as_resolved": "4%"}, "mean coordination number": {"bar": "missed, with an error in a change of 13% (15% among films), against a bar of 10% and 69% for predicting no change", "least_change_taken_as_resolved": "17%"}}}, "atoms_in_the_cell": {"B": 8, "Ba": 3, "O": 63, "Si": 22, "Ti": 2}, "density_g_per_cm3": 2.507, "youngs_modulus_gpa": 40.301, "mean_coordination": 3.971, "mean_bond_length_angstrom": 1.752, "formation_energy_ev_per_atom": -2.937, "static_dielectric_constant": 4.767, "refractive_index": 1.526, "tauc_gap_ev": 6.086, "bulk_modulus_gpa": 25.685, "shear_modulus_gpa": 16.27, "electronic_dielectric_constant": 2.295, "hse06_gap_between_levels_at_gamma_ev": 4.143, "failures": [], "structure_from_the_learned_potential": {"cubic_cell_side_angstrom": 11.428, "positions_angstrom": {"B": [[6.698, 8.481, 4.101], [1.521, 8.278, 0.187], [7.558, 0.466, 2.209], [8.823, 0.583, 4.337], [0.064, 0.086, 11.358], [1.266, 10.796, 7.116], [3.949, 8.622, 11.037], [1.608, 1.678, 10.188]], "Ba": [[4.961, 0.471, 0.383], [3.645, 7.633, 5.938], [2.403, 4.268, 7.479]], "O": [[6.636, 2.542, 9.637], [6.116, 4.836, 3.957], [10.494, 7.136, 3.943], [5.642, 5.399, 9.541], [5.498, 0.203, 6.08], [1.748, 10.641, 3.292], [9.903, 1.149, 4.973], [7.929, 11.343, 5.117], [9.422, 6.852, 0.505], [3.449, 6.359, 8.372], [10.21, 6.513, 9.466], [8.722, 0.658, 2.99], [2.513, 10.983, 7.6], [7.944, 4.727, 11.326], [10.298, 7.757, 7.172], [10.786, 9.667, 2.574], [4.817, 5.908, 1.891], [3.466, 0.68, 4.577], [5.249, 3.771, 0.399], [4.334, 0.491, 9.327], [8.044, 0.949, 7.88], [10.184, 9.582, 5.342], [9.106, 4.191, 5.734], [0.693, 5.755, 2.459], [3.512, 5.57, 10.973], [2.088, 1.878, 8.915], [6.336, 0.375, 2.629], [7.817, 0.431, 0.788], [0.511, 0.887, 10.339], [2.582, 8.267, 10.81], [4.335, 9.578, 0.394], [0.99, 1.556, 4.317], [8.527, 3.494, 8.188], [10.981, 5.222, 7.305], [7.96, 8.643, 3.633], [1.652, 7.034, 4.71], [7.179, 10.025, 7.294], [8.06, 10.692, 9.856], [3.68, 1.824, 6.971], [8.448, 5.966, 7.534], [2.566, 1.545, 2.257], [2.972, 4.04, 1.635], [9.724, 4.649, 1.874], [5.876, 7.435, 3.74], [7.471, 6.09, 2.108], [10.212, 11.079, 11.377], [4.798, 7.796, 10.282], [2.246, 2.311, 11.221], [0.926, 11.109, 0.893], [11.359, 2.853, 6.337], [6.573, 4.317, 6.508], [9.025, 1.682, 10.177], [0.031, 5.289, 11.427], [0.289, 7.93, 11.082], [4.133, 5.037, 5.76], [9.727, 10.251, 7.879], [0.498, 0.374, 6.599], [6.127, 9.318, 5.039], [5.181, 2.669, 5.017], [1.576, 8.664, 1.511], [0.104, 4.863, 4.757], [0.507, 3.215, 1.605], [0.744, 9.534, 7.143]], "Si": [[4.288, 6.366, 9.722], [11.364, 1.433, 5.533], [4.492, 1.36, 5.62], [6.712, 10.618, 5.839], [0.869, 9.987, 2.086], [2.191, 0.736, 3.615], [8.244, 10.794, 8.241], [8.059, 2.155, 8.955], [3.27, 0.865, 8.273], [8.079, 4.481, 6.974], [4.117, 4.867, 0.867], [8.782, 0.256, 10.954], [5.435, 4.252, 5.315], [2.035, 2.768, 1.342], [0.482, 6.279, 3.993], [10.731, 6.681, 10.973], [6.074, 6.046, 2.9], [10.695, 4.288, 5.977], [9.973, 6.385, 7.903], [11.313, 4.717, 1.525], [8.61, 5.569, 1.111], [10.575, 9.304, 6.882]], "Ti": [[6.439, 4.135, 10.514], [9.796, 8.757, 3.785]]}}, "structure_relaxed_by_dft": {"cubic_cell_side_angstrom": 11.371, "positions_angstrom": {"B": [[6.641, 8.467, 4.078], [1.573, 8.256, 0.132], [7.508, 0.441, 2.257], [8.815, 0.531, 4.354], [0.052, 0.053, 11.303], [1.302, 10.708, 7.129], [3.981, 8.669, 10.932], [1.59, 1.648, 10.138]], "Ba": [[4.951, 0.569, 0.419], [3.643, 7.654, 5.936], [2.358, 4.273, 7.444]], "O": [[6.571, 2.541, 9.561], [6.058, 4.837, 3.914], [10.404, 7.042, 3.985], [5.55, 5.391, 9.415], [5.512, 0.249, 6.101], [1.727, 10.563, 3.281], [9.88, 1.123, 4.989], [7.929, 11.237, 5.144], [9.4, 6.853, 0.52], [3.363, 6.416, 8.304], [10.145, 6.506, 9.412], [8.708, 0.588, 3.002], [2.554, 10.898, 7.605], [7.891, 4.769, 11.195], [10.221, 7.704, 7.087], [10.765, 9.513, 2.528], [4.743, 5.934, 1.863], [3.476, 0.594, 4.564], [5.206, 3.819, 0.351], [4.374, 0.55, 9.287], [8.014, 0.914, 7.858], [10.199, 9.55, 5.288], [9.069, 4.159, 5.677], [0.659, 5.716, 2.444], [3.444, 5.615, 10.897], [2.077, 1.857, 8.868], [6.292, 0.41, 2.705], [7.738, 0.387, 0.826], [0.484, 0.871, 10.287], [2.607, 8.336, 10.664], [4.366, 9.618, 0.357], [1.02, 1.532, 4.346], [8.493, 3.459, 8.136], [10.911, 5.188, 7.279], [7.912, 8.621, 3.64], [1.647, 7.022, 4.67], [7.131, 9.929, 7.289], [8.013, 10.593, 9.835], [3.643, 1.825, 6.918], [8.373, 5.925, 7.483], [2.563, 1.536, 2.271], [2.934, 4.036, 1.605], [9.637, 4.615, 1.836], [5.813, 7.435, 3.7], [7.402, 6.082, 2.063], [10.141, 11.004, 11.357], [4.818, 7.798, 10.201], [2.238, 2.261, 11.178], [0.938, 11.001, 0.868], [11.31, 2.818, 6.363], [6.529, 4.253, 6.448], [8.937, 1.661, 10.169], [0.027, 5.248, 11.346], [0.336, 7.891, 10.998], [4.096, 5.041, 5.741], [9.692, 10.179, 7.843], [0.526, 0.344, 6.624], [6.06, 9.285, 5.029], [5.101, 2.667, 4.933], [1.656, 8.582, 1.478], [0.17, 4.8, 4.758], [0.478, 3.17, 1.595], [0.773, 9.444, 7.137]], "Si": [[4.229, 6.397, 9.639], [11.334, 1.399, 5.56], [4.474, 1.35, 5.582], [6.678, 10.559, 5.844], [0.9, 9.876, 2.06], [2.194, 0.702, 3.616], [8.206, 10.702, 8.222], [8.007, 2.132, 8.918], [3.286, 0.872, 8.239], [8.033, 4.435, 6.915], [4.058, 4.892, 0.834], [8.706, 0.226, 10.938], [5.379, 4.24, 5.266], [2.014, 2.743, 1.345], [0.481, 6.23, 3.985], [10.693, 6.664, 10.91], [6.009, 6.048, 2.863], [10.655, 4.244, 5.954], [9.898, 6.353, 7.856], [11.231, 4.676, 1.503], [8.55, 5.57, 1.073], [10.548, 9.246, 6.836]], "Ti": [[6.386, 4.157, 10.394], [9.75, 8.678, 3.768]]}}, "run_times": ["melt and quench on the learned potential PET-MAD-S 1.6 (with VASP's single points, to correct its pressure), 6 runs (98 to 103 atoms): 6,328 to 7,019 s each on 4 vCPUs (AMD EPYC).", "r²SCAN+rVV10 relaxation in VASP, 6 runs (98 to 103 atoms): 583 to 1,561 s each on 16 vCPUs (AMD EPYC, Intel Xeon).", "r²SCAN response to a field in VASP, 4 runs (98 to 103 atoms): 1,439 to 1,794 s each on 16 vCPUs (AMD EPYC).", "r²SCAN response to a field in VASP (again, by damped steps, as the Born charges had missed their sum rule), 3 runs (98 to 103 atoms): 1,542 to 2,650 s each on 16 vCPUs (AMD EPYC, Intel Xeon).", "r²SCAN+rVV10 force constants in VASP, 4 runs (98 to 103 atoms): 673 to 883 s each on 16 vCPUs (AMD EPYC).", "r²SCAN+rVV10 elastic constants in VASP, 6 runs (98 to 103 atoms): 600 to 1,398 s each on 16 vCPUs (AMD EPYC, Intel Xeon).", "HSE06 levels in VASP, 4 runs (98 to 103 atoms): 199 to 258 s each on 16 vCPUs (AMD EPYC, Intel Xeon).", "r²SCAN optical spectrum in VASP, 4 runs (98 to 103 atoms): 370 to 864 s each on 16 vCPUs (AMD EPYC, Intel Xeon)."]}